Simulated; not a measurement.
{"formula": "Ba7CoV6O21Cl4", "space_group": "Cmcm", "property": "relaxed structure and formation energy", "method": {"name": "r²SCAN+U (U = 2.3 eV on Co and 1 eV on V)", "program": "dft", "known_error": "On oxides and halides with a U in our tests, it missed measured formation enthalpies by 0.03 eV per atom and volumes by 1% on average. Its competing phases and elements may have used any of our builds. Put on one zero, their energies agreed within 0.13 meV per atom in nine of ten, but about one magnetic run in fifty ended in another state."}, "notes": ["A learned potential took the relaxation's first steps, and DFT finished it. No distortion of lower symmetry was looked for, except any that an order of spins or orbitals brings, so the crystal may be unstable against one.", "The hull is built from a list of measured and predicted phases of these elements, in the same method. Most of those were relaxed by a learned potential and then loosely by DFT, which in a few left the potential's cell as it was.", "The energies of the metals with a U, and of O₂, F₂ and Cl₂, each have a shift that is fitted to measured formation enthalpies.", "A label such as Ba1 counts that element's sites, in the structure's order.", "The formation energy is relative to bcc Ba, Co's fitted energy, V's fitted energy, O₂'s fitted energy and Cl₂'s fitted energy.", "Our list of phases has no other structure of this formula, so none was compared.", "In our tests on oxides, the gap in r²SCAN with a U missed measured ones by 0.5 eV on average, and was about as often too wide as too narrow.", "r²SCAN+U can choose the wrong magnetic order, or give one to a crystal that really has none."], "caution": "Some of these results are doubtful; see the notes after them.", "structure": {"cell": {"a": 16.756, "b": 10.601, "c": 14.803}, "sites": [["Ba", "4c", 0, 0.1377, 0.25], ["Ba", "8g", 0.1524, 0.6948, 0.25], ["Ba", "16h", 0.1459, 0.3087, 0.0381], ["Co", "4a", 0, 0, 0], ["V", "8f", 0, 0.492, 0.1375], ["V", "16h", 0.1711, 0.0035, 0.1316], ["O", "4c", 0, 0.5565, 0.25], ["O", "8f", 0, 0.3332, 0.1263], ["O", "8g", 0.1464, 0.98, 0.25], ["O", "16h", 0.085, 0.4552, 0.5914], ["O", "16h", 0.0885, 0.0737, 0.0852], ["O", "16h", 0.1942, 0.1378, 0.588], ["O", "16h", 0.2468, 0.1037, 0.1171], ["Cl", "8f", 0, 0.183, 0.6105], ["Cl", "8g", 0.1647, 0.3265, 0.25]], "relaxed_in": "r²SCAN+U (U = 2.3 eV on Co and 1 eV on V)", "before_relaxation": {"source": "a calculated one from the Materials Project", "space_group": "Cmcm", "cell": {"a": 17.033, "b": 10.764, "c": 15.033}, "sites": [["Ba", "4c", 0, 0.1341, 0.25], ["Ba", "8g", 0.151, 0.6958, 0.25], ["Ba", "16h", 0.1457, 0.3089, 0.0395], ["Co", "4a", 0, 0, 0], ["V", "8f", 0, 0.4926, 0.1375], ["V", "16h", 0.1712, 0.003, 0.1314], ["O", "4c", 0, 0.5582, 0.25], ["O", "8f", 0, 0.3333, 0.1268], ["O", "8g", 0.1465, 0.9787, 0.25], ["O", "16h", 0.0851, 0.4547, 0.591], ["O", "16h", 0.0882, 0.0742, 0.0852], ["O", "16h", 0.1935, 0.1391, 0.588], ["O", "16h", 0.2474, 0.1024, 0.116], ["Cl", "8f", 0, 0.1833, 0.6108], ["Cl", "8g", 0.1658, 0.3247, 0.25]]}}, "values": {"formation_energy_eV_per_atom": -2.832, "energy_above_hull_meV_per_atom": 0, "band_gap_eV": 3.07, "gap_is_direct": true, "least_direct_gap_eV": 3.07, "density_g_per_cm3": 4.56, "volume_Å3_per_atom": 16.85, "magnetic_order": "ferromagnetic", "kind_of_order_is_decided_in_this_method": false, "net_moment_μB_per_formula_unit": 3.0, "dimensions_of_bonding": 3, "is_polar": false, "nearest_neighbours_Å": {"V–O": 1.67, "Co–O": 2.1, "Co–Cl": 2.54, "Ba–O": 2.67, "Ba–Cl": 3.16}, "neighbours": {"Ba1": "8 O (2 at 2.77, 4 at 2.93 and 2 at 2.97 Å) and 2 Cl at 3.41 Å [2 more Cl at 3.98 Å]", "Ba2": "8 O at 2.77 to 3.06 Å, 4 Cl (1 at 3.37, 2 at 3.53 and 1 at 3.91 Å) and 4 V at 3.73 Å", "Ba3": "8 O at 2.67 to 3.06 Å, 2 Cl at 3.16 and 3.55 Å and 2 V at 3.45 and 3.54 Å", "Co": "4 O at 2.10 Å and 2 Cl at 2.54 Å [CoO₄Cl₂ octahedron, angles 84 to 96°]", "V1 and V2": "4 O at 1.67 to 1.82 Å [VO₄ tetrahedron, angles 104 to 118°]", "O1 and O3": "2 V at 1.80 to 1.82 Å (135 to 149° apart) and 2 Ba at 2.95 to 3.03 Å", "O2, O4, O6 and O7": "1 V at 1.67 to 1.69 Å and 3 Ba at 2.67 to 3.06 Å", "O5": "1 V at 1.72 Å, 1 Co at 2.10 Å (V–O–Co 131°) and 2 Ba at 2.76 and 2.93 Å", "Cl1": "1 Co at 2.54 Å and 4 Ba (2 at 3.53 and 2 at 3.55 Å)", "Cl2": "5 Ba (4 at 3.16 to 3.41 and 1 at 3.91 Å)"}, "shortest_distances_of_other_pairs_Å": {"V–V": 3.33, "Co–V": 3.47, "Ba–Ba": 3.87, "Ba–Co": 3.98}, "lowest_mixture_of_other_formulas": [{"formula": "Ba2V2O7", "space_group": "P-1", "share_of_atoms": 0.564, "formation_energy_eV_per_atom": -2.956, "structure_is_from": "the Materials Project"}, {"formula": "BaCo2V2O8", "space_group": "I4_1/acd", "share_of_atoms": 0.167, "formation_energy_eV_per_atom": -2.327, "structure_is_from": "the Materials Project"}, {"formula": "BaVO3Cl", "space_group": "Pnma", "share_of_atoms": 0.154, "formation_energy_eV_per_atom": -2.788, "structure_is_from": "the Materials Project"}, {"formula": "BaCl2", "space_group": "Fm-3m", "share_of_atoms": 0.115, "formation_energy_eV_per_atom": -2.935, "structure_is_from": "the Materials Project"}], "energy_above_that_mixture_meV_per_atom": -9}, "notes_on_the_results": {"notes": ["Through its 8 O and 2 Cl, Ba1 shares faces with 4 Ba, edges with 2 Co and 4 V, and corners with 6 Ba and 2 V. Through its 8 O and 4 Cl, Ba2 shares faces with 5 Ba, edges with 2 Ba and 4 V, and corners with 7 Ba, 2 Co and 2 V. Through its 8 O and 2 Cl, Ba3 shares faces with 4 Ba, edges with 3 Ba, 1 Co and 2 V, and corners with 2 Ba and 4 V. Through its 4 O and 2 Cl, Co shares edges with 6 Ba, and corners with 4 Ba and 4 V. Through its 4 O, V1 shares edges with 4 Ba, and corners with 3 Ba and 1 V (V–O–V 135°). Through its 4 O, V2 shares edges with 3 Ba, and corners with 4 Ba, 1 Co and 1 V (V–O–V 149°).", "The BaCl₂ in the mixture lies 4 meV per atom below its usual form, which is in space group Pnma (COD 1528836).", "The relaxed crystal is itself among the listed phases, one from the Materials Project, and the Materials Project or the COD lists a sample in its space group.", "The magnetic order is undecided, since the lowest states are too close to rank with confidence. The spins lie 7.4 Å or more apart and hardly couple, so they would be paramagnetic at all but the lowest temperatures.", "The gap depends on the order: in r²SCAN+U and on the same k-points, another state, with opposed spins and no net moment, has a gap that is 0.05 eV wider.", "Occupations of the d shells' natural orbitals, out of 1 for each spin, with U = 2.3 eV on Co and 1 eV on V: Co, majority 1.00 × 2, 0.99 × 3 and minority 0.99 × 2, 0.12, 0.10, 0.03; V1, 0.37 × 2, 0.32, 0.30, 0.29 in both spins; V2, 0.37, 0.36, 0.32, 0.30, 0.29 in both spins.", "The electrons with a U may settle in several states, and this is the lowest that a search found in this cell.", "The band gap is direct, at the zone-boundary point k = (0.5, 0.5, 0). Both edges of the gap belong to the minority spin. The valence bands are as high at Γ, to within 0.01 eV. The conduction bands are as low at the zone-boundary point k = (1, 0, 0), to within 0.01 eV. Here k is in the reciprocal axes of the conventional cell."]}, "run_times": {"relaxation_and_ground_state": ["The learned potential PET-OMat, first guess at the structure, which DFT may not use (78 atoms): 14 s on 4 vCPUs (AMD EPYC).", "r²SCAN+U single point, 3 runs (spin-polarised): from 23 s (78 atoms, 4 k-points, light settings) to 4.5 min (156 atoms, 4 k-points, light settings) on 16 vCPUs, summing to 6.2 min.", "r²SCAN+U single point, 9 runs: from 52 s (78 atoms, 8 k-points, light settings) to 18 min (156 atoms, 4 k-points, spin-polarised, light settings) on 4 vCPUs, summing to 44 min.", "r²SCAN+U single point, 8 runs (spin-polarised): from 4 s (78 atoms, 8 k-points, light settings) to 7 s (156 atoms, 4 k-points, light settings) on one H100 GPU, summing to 46 s.", "r²SCAN+U search for the lowest filling of the orbitals (78 atoms, 3 k-points, spin-polarised, light settings): 10 min on 16 vCPUs (Intel Xeon).", "r²SCAN+U search for the lowest filling of the orbitals (78 atoms, 3 k-points, spin-polarised, light settings): 3.1 min on 4 vCPUs (Intel Xeon 6975P-C).", "r²SCAN+U relaxation (78 atoms, 8 k-points, spin-polarised, 6 steps): 7 s on one H100 GPU.", "r²SCAN+U single point with band energies, 2 runs (78 atoms, 32 k-points, spin-polarised): 7 s (bands at 24 k-points) and 7 s (bands at 23 k-points) on one H100 GPU.", "Together these used 7.6 vCPU-hours and 68 s of an H100."]}}